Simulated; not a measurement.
{"formula": "Ag2FeAlO4", "space_group": "P-3m1", "property": "orbital make-up of the electronic states", "method": {"name": "r²SCAN+U (U = 2.5 eV on Fe), with Löwdin's projections of the states", "program": "our DFT code", "known_error": "In our tests on eleven compounds of Cr to Ni, VASP's U, which acts on other orbitals than our DFT code's, gave the d states 1 to 9 points more of the valence edge, in one made the lowest empty state another band's, and moved the d states' centre up by up to 0.4 eV and the anion's p down by up to 0.6 in the five where those were compared, while another choice of orbitals often changes a share by 10 to 60% of itself."}, "notes": ["Our DFT code projects the states on free atoms' orbitals, made orthogonal by Löwdin's method, and our own script averages over energy, so counts and shares are approximate.", "A shell's centre is the mean energy of the middle 80% of its filled states, over all its element's atoms, and its marks are the means around their 10% and 90% points. Its count includes its share of the bonds, so a formally empty shell has one too.", "What a shell has below the lowest energy that is counted, as in the 2s bands of N, O and F, is left out, so its count can be short.", "Energies are from the valence-band top, and states are counted down to −12 eV. A shell may have gaps between its marks, so its centre is a mean and needn't be a level. Weight in a distant band can pull a mark far out, and the centre too.", "The U lowers the filled states of the shell that it acts on and raises the empty ones, so these figures depend on its size.", "The shares of the highest filled and the lowest empty state are means over any states that are degenerate with them. Those within 0.3 eV can differ, since a flatter band nearby can outweigh that state.", "The rest of the states lies in shells that aren't named, such as most elements' outer s, or in no orbital, as between the atoms. At the lowest empty state it is so large that the named shells are a poor description. Most metals' empty p shells aren't projected on, so their neighbours' counts and shares take in part of that weight.", "The remaining notes are on the crystal's structure and ground state.", "In our tests on oxides, the gap in r²SCAN with a U missed measured ones by 0.5 eV on average, and was about as often too wide as too narrow.", "r²SCAN+U can choose the wrong magnetic order, or give one to a crystal that really has none."], "structure": {"cell": {"a": 2.955, "c": 12.394}, "sites": [["Ag", "2d", "1/3", "2/3", 0.2543], ["Fe", "1a", 0, 0, 0], ["Al", "1b", 0, 0, 0.5], ["O", "2d", "1/3", "2/3", 0.0857], ["O", "2d", "1/3", "2/3", 0.4245]], "relaxed_in": "r²SCAN+U (U = 2.5 eV on Fe)", "starting_structure": "a calculated one from the Open Quantum Materials Database"}, "values": {"filled_shells": {"Ag 4d": {"electrons_per_atom": 9.7, "centre_eV": -3.36, "lower_mark_eV": -4.9, "upper_mark_eV": -1.6}, "Fe 3d": {"electrons_per_atom": 5.6, "centre_eV": -6.1, "lower_mark_eV": -7.7, "upper_mark_eV": -2.2}, "Al 3p": {"electrons_per_atom": 0.7, "centre_eV": -4.72, "lower_mark_eV": -6.3, "upper_mark_eV": -2.4}, "O 2p": {"electrons_per_atom": 5.2, "centre_eV": -3.7, "lower_mark_eV": -6.5, "upper_mark_eV": -1.2}}, "shares_within_0.3_eV_of_the_valence_band_top_percent": {"O 2p": 47, "Ag 4d": 37, "Fe 3d": 8, "the rest": 8}, "shares_within_0.3_eV_of_the_conduction_band_bottom_percent": {"Fe 3d": 67, "O 2p": 8, "Ag 4d": 6, "the rest": 19}, "shares_of_the_highest_filled_state_percent": {"O 2p": 44, "Ag 4d": 41, "Fe 3d": 7, "the rest": 8}, "shares_of_the_lowest_empty_state_percent": {"Fe 3d": 31, "Ag 4d": 17, "O 2p": 8, "the rest": 44}}, "ground_state": {"method": "r²SCAN+U", "program": "our DFT code", "energy_above_hull_meV_per_atom": 18, "magnetic_order": "antiferromagnetic"}, "run_times": {"this_property": ["Our DFT code, r²SCAN+U single point with density of states (32 atoms, 81 k-points, 570-point k-mesh for the density of states, spin-polarised): 4.8 min on 16 vCPUs (AMD EPYC)."]}}